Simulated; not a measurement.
{"formula": "AlSe2", "space_group": "C2/m", "property": "one free layer's structure and bands, and the energy to peel it off the crystal", "method": {"name": "r²SCAN+rVV10, with HSE06 for the gap that is marked so", "program": "dft", "known_error": "In our tests its exfoliation energies lay within the wide scatter of measurements for three crystals and 35% under the one measurement for a fourth, the gaps of 11 monolayers were on average a fifth narrower than tunnelling spectra give on a substrate (which itself narrows them), and the ionisation energies of three dichalcogenides were within 0.15 eV of the usual values on a substrate, so that with the narrow gaps their affinities came out 0.4 to 0.6 eV too large, while wide-gap BN's ionisation energy was 1.5 eV too small. Those tests were all without HSE06."}, "notes": ["Here k is in the reciprocal vectors of the layer's cell.", "The layer's values leave out spin–orbit coupling.", "The shortest contact between the crystal's layers is Se–Se.", "The layer was relaxed with about 14 Å of vacuum between its images, keeping its symmetry, and wasn't tested for distortions or unstable vibrations. Its cell is converged to about 0.3% by its stress, with any steps made between relaxations in fixed cells.", "The space group and the ground state are the bulk crystal's, as are the sizes of the errors in the later notes, though their warnings about the method hold for the layer too.", "The remaining notes are on the crystal's structure and ground state.", "The gap in r²SCAN+rVV10 is typically 20 to 30% too narrow, by our tests."], "caution": "Some of these results are doubtful; see the notes after them.", "values": {"exfoliation_energy_meV_per_Å2": 16.2, "exfoliation_energy_meV_per_atom": 69, "layer_band_gap_eV": 1.38, "layer_gap_is_direct": null, "layer_least_direct_gap_eV": 1.42, "layer_least_direct_gap_at": "a point near k = (0, 0.08)", "layer_band_gap_hse06_eV": 1.85, "layer_ionisation_energy_eV": 5.55, "layer_electron_affinity_eV": 4.16, "layer_magnetic_order": "none", "layer_thickness_between_outermost_nuclei_Å": 3.25, "layer_strain_when_freed_percent": 0.0, "layer_spacing_in_the_crystal_Å": 5.64, "shortest_contact_between_layers_Å": 3.35}, "structure": {"free_layer": {"layer_group_in_its_standard_setting": "c2/m11", "cell": {"a": 3.58, "b": 7.391, "gamma": 104.01}, "columns": ["element", "x", "y", "height_Å"], "atoms": [["Al", 0.3387, 0.6774, -0.072], ["Al", 0.6613, 0.3226, 0.072], ["Se", 0.7818, 0.5636, -1.625], ["Se", 0.0536, 0.1072, -0.92], ["Se", 0.9464, 0.8928, 0.92], ["Se", 0.2182, 0.4364, 1.625]], "relaxed_in": "r²SCAN+rVV10"}, "bulk_crystal": {"cell": {"a": 14.342, "b": 3.58, "c": 5.741, "beta": 100.56}, "sites": [["Al", "4i", 0.1574, 0, 0.5071], ["Se", "4i", 0.3094, 0, 0.7738], ["Se", "4i", 0.4395, 0, 0.321]], "relaxed_in": "r²SCAN+rVV10", "starting_structure": "a calculated one from the Alexandria database"}}, "ground_state": {"method": "r²SCAN+rVV10", "program": "dft", "energy_above_hull_meV_per_atom": 105, "magnetic_order": "none"}, "notes_on_the_results": {"notes": ["The layer's gap comes out indirect, with its valence top at Γ and its conduction bottom at a point near k = (0, 0.17), but by under 0.1 eV, too little for the method to settle.", "In HSE06, by the DFT code, at the same positions and without spin–orbit coupling, the layer's gap is 1.85 eV, indirect by 0.13 eV. The crystal's gap in HSE06 is 1.70 eV."]}, "run_times": {"this_property": ["r²SCAN+rVV10 single point, 13 runs (6 atoms): from 8 s (105 k-points) to 11 s (21 k-points, cell with vacuum) on 4 vCPUs (AMD EPYC), summing to 2.2 min.", "r²SCAN+rVV10 relaxation in a fixed cell, 3 runs (6 atoms, 21 k-points, cell with vacuum): from 16 s (5 steps) to 21 s (8 steps) on 4 vCPUs (AMD EPYC), summing to 55 s.", "r²SCAN+rVV10 single point with band energies (6 atoms, 21 k-points, bands at 60 k-points, cell with vacuum): 10 s on 16 vCPUs (AMD EPYC).", "r²SCAN+rVV10 single point with band energies (6 atoms, 21 k-points, bands at 40 k-points, cell with vacuum): 26 s on 4 vCPUs (AMD EPYC).", "HSE06 single point with band energies (6 atoms, 40 k-points, bands at 3 k-points, cell with vacuum): 25 s on 32 vCPUs (AMD EPYC).", "HSE06 single point with band energies (6 atoms, 135 k-points, bands at 4 k-points): 18 s on 16 vCPUs (AMD EPYC).", "Together these used 35 vCPU-minutes."]}}